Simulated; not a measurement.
{"formula": "Sc2Cr4Zn3C3", "space_group": "C2/c", "property": "magnetic ground state among collinear orders", "method": {"name": "r²SCAN", "program": "dft", "known_error": "On metals of V to Ni other than oxides and halides in our tests, it told rightly whether a magnet has a net moment or is an antiferromagnet in 82 of 96, made strong magnets' net moments 14% too large on average, and gave moments to 13 of 22 that have no magnetic order. Its competing phases and elements may have used any of our builds. Put on one zero, their energies agreed within 0.13 meV per atom in nine of ten, but about one magnetic run in fifty ended in another state."}, "notes": ["The moments are spins alone, and a site's is that within a sphere whose radius is about 0.4 of its atom's shortest bond.", "A label such as Cr1 counts that element's sites, in the structure's order.", "Plain r²SCAN's moments in the antiferromagnetic metals that we tested were about right where the measured ones are large, but 1 to 2 μB too high where those are about 2 μB or less. Plain r²SCAN also gives moments, small or large, to many metals that have no magnetic order."], "caution": "Some of these results are doubtful; see the notes after them.", "structure": {"cell": {"a": 9, "b": 5.198, "c": 13.237, "beta": 103.64}, "sites": [["Sc", "8f", 0.0409, 0.0795, 0.8886], ["Cr", "8f", 0.1089, 0.4052, 0.0742], ["Cr", "8f", 0.2304, 0.4221, 0.4258], ["Zn", "4e", 0, 0.4278, 0.25], ["Zn", "8f", 0.2454, 0.1609, 0.2509], ["C", "4c", 0.25, 0.25, 0], ["C", "8f", 0.0866, 0.26, 0.4997]], "relaxed_in": "r²SCAN", "starting_structure": "a calculated one from the Open Quantum Materials Database"}, "values": {"magnetic_order": "antiferromagnetic", "kind_of_order_is_decided_in_this_method": true, "net_moment_μB_per_formula_unit": 0.0, "site_moments_μB": {"Cr1": [1.42, -1.42], "Cr2": [1.43, -1.43]}, "list_of_orders": [{"order": "parallel spins", "energy_meV_per_magnetic_atom": 0}, {"order": "the ground state's order (spins opposed in all of the Cr1–Cr1 pairs at 2.62 Å, all of the Cr2–Cr2 pairs at 2.63 Å and all of the Cr1–Cr2 pairs at 4.54 Å)", "energy_meV_per_magnetic_atom": 1.9}, {"order": "spins opposed in all of the Cr1–Cr1 pairs at 2.62 Å, none of the Cr2–Cr2 pairs at 2.63 Å and none of the Cr1–Cr2 pairs at 4.54 Å", "energy_meV_per_magnetic_atom": 6.4}]}, "ground_state": {"method": "r²SCAN", "program": "dft", "energy_above_hull_meV_per_atom": 0}, "notes_on_the_results": {"notes": ["By their coarse meshes of k-points, the list's energies can be several meV off.", "Spins are opposed in all of the Cr1–Cr1 pairs at 2.62 Å and in all of the Cr2–Cr2 pairs at 2.62 Å. The spins form alternating (001) layers, 1.9 to 4.5 Å apart.", "This is the lowest state found from 25 collinear starts. The list's distances and energies, per Cr, are from rougher runs with fewer k-points, on the structure relaxed from parallel spins. With the two compared states relaxed and with the full k-points, this state lies 6.7 meV per Cr below parallel spins. The list leaves out further states, from +8.0 up."]}}